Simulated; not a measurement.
{"formula": "SrMo6Se4S4", "space_group": "P1", "property": "surface energy and work function", "of": {"face": "(0 0 1)", "terminations": ["Se, with MoSeS at 0.88 Å beneath it as cut", "Sr, with Se at 0.80 Å and Mo at 1.66 Å beneath it as cut"]}, "method": {"name": "r²SCAN on a slab", "program": "dft", "known_error": "In our r²SCAN tests, work functions were 0.2 eV too low on average and up to 0.7 (37 faces of 16 crystals), and five elements' mean surface energies within 21% of measurement; compounds' are untested."}, "notes": ["The surface stress is rough: in our test on one face of a metal, it went from 0.8 to 1.9 N/m with the mesh and the thickness.", "The slab's two sides differ, so its energy and stress are their means, and any pair of numbers is in the order of the terminations.", "The slab is bare and stoichiometric. A learned potential (PET-OMat) chose its cut and starting positions, from which r²SCAN relaxed it, with its middle held. A reconstruction may have been missed, and no other thickness was tried."], "caution": "The crystal's structure or ground state is in some doubt; see the notes after the results.", "values": {"mean_surface_energy_J_per_m2": 0.56, "work_function_eV": [5.38, 2.79], "mean_tensile_surface_stress_averaged_over_directions_N_per_m": 0.1, "outer_atoms_move_out_from_slab_middle_A": [{"Se": 0.07}, {"Sr": -0.64}]}, "structure": {"cell": {"a": 6.798, "b": 6.747, "c": 6.751, "alpha": 91.43, "beta": 89.99, "gamma": 91.03}, "sites": [["Sr", "1a", 0, 0, 0], ["Mo", "1a", 0.2516, 0.4013, 0.4433], ["Mo", "1a", 0.4427, 0.546, 0.7541], ["Mo", "1a", 0.4653, 0.7489, 0.4205], ["Mo", "1a", 0.5783, 0.2229, 0.5799], ["Mo", "1a", 0.599, 0.4277, 0.2478], ["Mo", "1a", 0.7824, 0.5723, 0.5609], ["Se", "1a", 0.1436, 0.733, 0.6195], ["Se", "1a", 0.2715, 0.5961, 0.1217], ["Se", "1a", 0.3931, 0.1007, 0.252], ["Se", "1a", 0.7672, 0.3757, 0.8806], ["S", "1a", 0.2687, 0.2238, 0.7422], ["S", "1a", 0.639, 0.8632, 0.7285], ["S", "1a", 0.7754, 0.7454, 0.2582], ["S", "1a", 0.888, 0.2612, 0.3891]], "relaxed_in": "r²SCAN", "starting_structure": "a guess, made by putting other elements into another crystal's structure, and relaxing or resizing it with learned potentials", "slab": {"atoms": 30, "thickness_A": 13.5, "surface_cell": {"a": 6.75, "b": 6.8, "gamma": 89.0}}}, "ground_state": {"method": "r²SCAN", "program": "dft", "energy_above_hull_meV_per_atom": 0, "magnetic_order": "none"}, "notes_on_the_results": {"notes": ["The cut breaks 4.4 Mo–Se (2.75 to 2.76 Å), 4.4 Sr–S (2.89 to 3.23 Å) and 4.4 Sr–Se (3.22 to 3.44 Å) bonds per nm², for the two new faces together.", "Another cut of this face gives 0.54 J/m², as the mean of its two sides.", "The remaining notes are on the crystal's structure and ground state.", "The ground state's bands, in r²SCAN, touch or overlap only slightly, and that functional can close a real gap."]}, "run_times": {"this_property": ["The learned potential PET-OMat, first guess at the structure, which DFT may not use (15 atoms): 9 s on 4 vCPUs (AMD EPYC).", "The learned potential PET-OMat, screening and relaxations of candidate slabs, 3 runs (at most 112 atoms): from 67 s (1 face) to 4.8 min (14 faces) on 16 vCPUs (AMD EPYC), summing to 7.2 min.", "r²SCAN relaxation in a fixed cell, 5 runs (cell with vacuum): from 2.1 min (30 atoms, 36 k-points, 8 steps) to 4.9 min (60 atoms, 18 k-points, 9 steps) on 16 vCPUs (Intel Xeon), summing to 17 min.", "r²SCAN single point, 10 runs: from 45 s (15 atoms, 672 k-points) to 6.5 min (60 atoms, 40 k-points, cell with vacuum) on 16 vCPUs, summing to 23 min.", "Together these used 13 vCPU-hours.", "These runs were for 5 cuts of its faces together."]}}